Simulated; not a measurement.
{"formula": "Hf4Bi2SbAs", "space_group": "P-3m1", "property": "relaxed structure and formation energy", "method": {"name": "r²SCAN", "program": "dft", "known_error": "On compounds other than oxides and halides in our tests, it missed measured formation enthalpies by 0.06 eV per atom and volumes by 1.6% on average. Its competing phases and elements may have used any of our builds. Put on one zero, their energies agreed within 0.13 meV per atom in nine of ten, but about one magnetic run in fifty ended in another state."}, "notes": ["A learned potential took the relaxation's first steps, and DFT finished it. No distortion of lower symmetry was looked for, except any that an order of spins or orbitals brings, so the crystal may be unstable against one.", "The hull is built from a list of measured and predicted phases of these elements, in the same method. Most of those were relaxed by a learned potential and then loosely by DFT, which in a few left the potential's cell as it was.", "In our tests the cohesive energies of 22 transition metals missed by 0.4 eV per atom on average, and a compound carries its elements' errors in proportion.", "Without spin–orbit coupling, which lowers free atoms of Tl, Pb, Bi and Po, the cohesive energy is too high.", "The states at the Fermi level are averaged over about 0.1 eV.", "A label such as Hf1 counts that element's sites, in the structure's order.", "Our list of phases has no other structure of this formula, so none was compared."], "values": {"formation_energy_eV_per_atom": -0.534, "energy_above_hull_meV_per_atom": 52, "cohesive_energy_eV_per_atom": 4.96, "band_gap_eV": 0.0, "states_at_fermi_level_per_eV_per_atom": 0.28, "unenhanced_sommerfeld_coefficient_mJ_per_K2_per_mol_of_atoms": 0.67, "density_g_per_cm3": 11.63, "volume_Å3_per_atom": 23.72, "magnetic_order": "none", "formation_energy_with_spin_orbit_eV_per_atom": -0.525, "band_gap_with_spin_orbit_eV": 0.0, "states_at_fermi_level_with_spin_orbit_per_eV_per_atom": 0.26, "dimensions_of_bonding": 3, "is_polar": false, "nearest_neighbours_Å": {"Hf–As": 2.67, "Hf–Sb": 2.83, "Hf–Bi": 2.99}, "neighbours": {"Hf1": "3 Sb at 2.83 Å and 3 Bi at 2.99 Å", "Hf2": "3 As at 2.67 Å, 3 Bi at 3.03 Å and 3 Hf at 3.51 Å", "Bi": "6 Hf (3 at 2.99 and 3 at 3.03 Å) [trigonal prism]", "Sb": "6 Hf at 2.83 Å [octahedron]", "As": "6 Hf at 2.67 Å [AsHf₆ octahedron, angles 82 to 98°]"}, "lowest_mixture_of_other_formulas": [{"formula": "Hf2SbAs", "space_group": "P6_3/mmc", "share_of_atoms": 0.346, "formation_energy_eV_per_atom": -0.921, "structure_is_by_analogy": true}, {"formula": "Hf8Bi9", "space_group": "P4/nmm", "share_of_atoms": 0.327, "formation_energy_eV_per_atom": -0.245, "structure_is_by_analogy": true}, {"formula": "Hf3Bi2Sb", "space_group": "Cmcm", "share_of_atoms": 0.231, "formation_energy_eV_per_atom": -0.387, "structure_is_from": "our own calculations"}, {"formula": "Hf3As2", "space_group": "Pnma", "share_of_atoms": 0.096, "formation_energy_eV_per_atom": -1.02, "structure_is_from": "the Materials Project"}], "energy_above_that_mixture_meV_per_atom": 52}, "structure": {"cell": {"a": 4.03, "c": 13.49}, "sites": [["Hf", "2d", "1/3", "2/3", 0.12], ["Hf", "2d", "1/3", "2/3", 0.4027], ["Bi", "2d", "1/3", "2/3", 0.7412], ["Sb", "1a", 0, 0, 0], ["As", "1b", 0, 0, 0.5]], "relaxed_in": "r²SCAN", "before_relaxation": {"source": "a calculated one from the Open Quantum Materials Database", "space_group": "P-3m1", "cell": {"a": 4.017, "c": 13.634}, "sites": [["Hf", "2d", "1/3", "2/3", 0.1204], ["Hf", "2d", "1/3", "2/3", 0.4032], ["Bi", "2d", "1/3", "2/3", 0.7401], ["Sb", "1a", 0, 0, 0], ["As", "1b", 0, 0, 0.5]]}}, "notes_on_the_results": {"notes": ["The values with spin–orbit coupling rest on a further run, with no atom moved. All the others leave it out. The coupling's change in the states at the Fermi level is only rough, above all near a band's edge, since its tetrahedra aren't corrected for the bands' curvature.", "Through its 3 As, Hf2 shares edges with 3 Hf, and corners with 9 Hf (Hf–As–Hf 98 to 180°). That count leaves out Bi and Sb.", "The formation energy is relative to hcp Hf, rhombohedral Bi, rhombohedral Sb and black As (not its usual form).", "No lower state came from starting with parallel spins.", "It has no gap, as the valence and conduction bands overlap, by at least 0.68 eV.", "With spin–orbit coupling it has no gap, as the valence and conduction bands overlap by at least 0.43 eV. Without it there is none, as they overlap by at least 0.68 eV. The two overlaps come from different k-points, so a change in them needn't all be the coupling's."]}, "run_times": {"relaxation_and_ground_state": ["The learned potential PET-MAD, first guess at the structure, which DFT may not use (8 atoms): 16 s on 4 vCPUs (AMD EPYC).", "r²SCAN single point, 5 runs (8 atoms): from 10 s (225 k-points, light settings) to 24 s (576 k-points) on 4 vCPUs, summing to 71 s.", "r²SCAN relaxation (8 atoms, 225 k-points, 5 steps): 8 s on 16 vCPUs (AMD EPYC).", "r²SCAN single point with band energies, 2 runs (8 atoms, 300 k-points): 12 s (bands at 155 k-points) and 25 s (bands at 509 k-points) on 16 vCPUs (AMD EPYC).", "r²SCAN single point with band energies, 2 runs (8 atoms, 300 k-points): 18 s (bands at 36 k-points) and 22 s (bands at 69 k-points) on 4 vCPUs (AMD EPYC).", "r²SCAN single point with density of states (8 atoms, 144 k-points, 1,152-point k-mesh for the density of states): 16 s on 4 vCPUs (Intel Xeon).", "r²SCAN+SOC single point with density of states (8 atoms, 144 k-points, 1,152-point k-mesh for the density of states): 22 s on 16 vCPUs (AMD EPYC).", "r²SCAN+SOC single point with band energies (8 atoms, 144 k-points, bands at 12 k-points): 11 s on 16 vCPUs (AMD EPYC).", "Together these used 30 vCPU-minutes."]}}